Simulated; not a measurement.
{"formula": "YbSi2O2N2", "space_group": "P1", "property": "orbital make-up of the electronic states", "method": {"name": "r²SCAN, with Löwdin's projections of the states", "program": "our DFT code", "known_error": "In our tests on 61 crystals, our DFT code and VASP agreed within 0.05 eV on a centre and 1 point on a share nine times in ten, but another choice of orbitals often changes a share by 10 to 60% of itself, and typically moves a centre by 0.1 eV, or by 0.3 for an early metal's d and 0.7 for a metal's p."}, "notes": ["Our DFT code projects the states on free atoms' orbitals, made orthogonal by Löwdin's method, and our own script averages over energy, so counts and shares are approximate.", "A shell's centre is the mean energy of the middle 80% of its filled states, over all its element's atoms, and its marks are the means around their 10% and 90% points. Its count includes its share of the bonds, so a formally empty shell has one too.", "Energies are from the valence-band top, and states are counted down to −12 eV. A shell may have gaps between its marks, so its centre is a mean and needn't be a level. Weight in a distant band can pull a mark far out, and the centre too.", "The shares of the highest filled and the lowest empty state are means over any states that are degenerate with them. Those within 0.3 eV can differ, since a flatter band nearby can outweigh that state.", "The d shell of Yb is wide enough to take in part of the neighbours' states, so its weight in the filled states can be too high.", "These states are calculated without spin–orbit coupling, which would split Yb 4f, and could mix or swap the make-up of the band edges.", "The remaining notes are on the crystal's structure and ground state.", "r²SCAN binds trivalent Yb too weakly, by about 0.6 eV for each Yb atom beyond its usual error, and divalent YbCl₂ by 0.4, in our tests against measurement.", "r²SCAN puts ytterbium's filled 4f states too high, so the real gap may be much wider than r²SCAN's.", "With spin–orbit coupling a gap in r²SCAN is usually too narrow, so it needn't be nearer the real one than the gap without."], "caution": "Some of these results are doubtful; see the notes after them.", "values": {"filled_shells": {"Yb 5d": {"electrons_per_atom": 0.8, "centre_eV": -7.15, "lower_mark_eV": -9.4, "upper_mark_eV": -3.8}, "Yb 4f": {"electrons_per_atom": 13.9, "centre_eV": -0.11, "lower_mark_eV": -0.2, "upper_mark_eV": 0.0}, "Si 3p": {"electrons_per_atom": 1.0, "centre_eV": -8.8, "lower_mark_eV": -10.7, "upper_mark_eV": -6.7}, "O 2p": {"electrons_per_atom": 5.0, "centre_eV": -7.03, "lower_mark_eV": -9.0, "upper_mark_eV": -5.6}, "N 2p": {"electrons_per_atom": 4.1, "centre_eV": -7.47, "lower_mark_eV": -10.6, "upper_mark_eV": -5.0}}, "shares_within_0.3_eV_of_the_valence_band_top_percent": {"Yb 4f": 99}, "shares_within_0.3_eV_of_the_conduction_band_bottom_percent": {"Yb 4f": 16, "Yb 5d": 11, "Si 3p": 4, "N 2p": 2, "O 2p": 2, "the rest": 65}, "shares_of_the_highest_filled_state_percent": {"Yb 4f": 99}, "shares_of_the_lowest_empty_state_percent": {"Yb 4f": 28, "Yb 5d": 8, "Si 3p": 3, "N 2p": 1, "the rest": 59}}, "structure": {"cell": {"a": 6.945, "b": 7.065, "c": 7.18, "alpha": 88.8, "beta": 85.22, "gamma": 75.53}, "sites": [["Yb", "1a", 0, 0, 0], ["Yb", "1a", 0.018, 0.0092, 0.5103], ["Yb", "1a", 0.4742, 0.1081, 0.2485], ["Yb", "1a", 0.4966, 0.1159, 0.7583], ["Si", "1a", 0.1354, 0.4442, 0.935], ["Si", "1a", 0.2219, 0.4489, 0.5203], ["Si", "1a", 0.3262, 0.6705, 0.1818], ["Si", "1a", 0.4093, 0.6725, 0.7703], ["Si", "1a", 0.6336, 0.4541, 0.4359], ["Si", "1a", 0.7124, 0.4507, 0.0203], ["Si", "1a", 0.8318, 0.6631, 0.6881], ["Si", "1a", 0.9123, 0.6659, 0.2702], ["O", "1a", 0.2247, 0.2247, 0.0072], ["O", "1a", 0.232, 0.2195, 0.5076], ["O", "1a", 0.2598, 0.8933, 0.2547], ["O", "1a", 0.2657, 0.889, 0.7551], ["O", "1a", 0.678, 0.233, 0.0064], ["O", "1a", 0.6896, 0.2318, 0.5105], ["O", "1a", 0.8026, 0.895, 0.2596], ["O", "1a", 0.8147, 0.8831, 0.7604], ["N", "1a", 0.0022, 0.6193, 0.4914], ["N", "1a", 0.1141, 0.6236, 0.1025], ["N", "1a", 0.2884, 0.4887, 0.7416], ["N", "1a", 0.399, 0.4964, 0.3535], ["N", "1a", 0.4989, 0.6327, 0.9904], ["N", "1a", 0.6154, 0.6294, 0.6089], ["N", "1a", 0.7807, 0.4952, 0.2404], ["N", "1a", 0.9, 0.4847, 0.8579]], "relaxed_in": "r²SCAN", "starting_structure": "a guess, made by putting other elements into another crystal's structure, and relaxing or resizing it with learned potentials"}, "ground_state": {"method": "r²SCAN", "program": "our DFT code", "energy_above_hull_meV_per_atom": 25, "magnetic_order": "none"}, "notes_on_the_results": {"notes": ["What a shell has below the lowest energy that is counted, as in the 2s bands of N, O and F, is left out, so its count can be short. That limit may run through a band here, so the marks and centres of Si 3p and N 2p may depend on it.", "The rest of the states lies in shells that aren't named, such as most elements' outer s, or in no orbital, as between the atoms. At the conduction-band bottom it is so large that the named shells are a poor description. Most metals' empty p shells aren't projected on, so their neighbours' counts and shares take in part of that weight.", "The remaining notes are on the crystal's structure and ground state.", "Spin–orbit coupling takes the ground state's density of states at the Fermi level from 0.00 to 1.02 per eV per atom."]}, "run_times": {"this_property": ["Our DFT code, r²SCAN single point with density of states (28 atoms, 100 k-points, 576-point k-mesh for the density of states): 6.0 min on 16 vCPUs (Intel Xeon)."]}}